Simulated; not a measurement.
{"formula": "La3Pt2P4", "space_group": "C2/m", "property": "orbital make-up of the electronic states", "method": {"name": "r²SCAN, with Löwdin's projections of the states", "program": "our DFT code", "known_error": "In our tests on 61 crystals, our DFT code and VASP agreed within 0.05 eV on a centre and 1 point on a share nine times in ten, but another choice of orbitals often changes a share by 10 to 60% of itself, and typically moves a centre by 0.1 eV, or by 0.3 for an early metal's d and 0.7 for a metal's p."}, "notes": ["Our DFT code projects the states on free atoms' orbitals, made orthogonal by Löwdin's method, and our own script averages over energy, so counts and shares are approximate.", "A shell's centre is the mean energy of the middle 80% of its filled states, over all its element's atoms, and its marks are the means around their 10% and 90% points. Its count includes its share of the bonds, so a formally empty shell has one too.", "Energies are from the Fermi level, and states are counted down to −12 eV, or −17 for La 5d and P 3p. A shell may have gaps between its marks, so its centre is a mean and needn't be a level. Weight in a distant band can pull a mark far out, and the centre too.", "Densities of states are of both spins, and are converged to about 5%, except beside narrow peaks and in dips. Those at the Fermi level are averaged over about 0.1 eV, so beside a steep edge they take in its tail.", "The rest of the states lies in shells that aren't named, such as most elements' outer s, or in no orbital, as between the atoms. Most metals' empty p shells aren't projected on, so their neighbours' counts and shares take in part of that weight.", "The d shell of La is wide enough to take in part of the neighbours' states, so its weight in the filled states and at the Fermi level can be too high.", "The f shell of La is empty in the free atom, so its count is mixed in from other states, and its weight in the filled states and at the Fermi level depends much on the projection.", "These states are calculated without spin–orbit coupling, which would split Pt 5d."], "structure": {"cell": {"a": 11.018, "b": 4.236, "c": 8.144, "beta": 97.11}, "sites": [["La", "2a", 0, 0, 0], ["La", "4i", 0.3341, 0, 0.3284], ["Pt", "4i", 0.3908, 0, 0.7192], ["P", "4i", 0.061, 0, 0.3934], ["P", "4i", 0.2759, 0, 0.9468]], "relaxed_in": "r²SCAN", "starting_structure": "a calculated one from the Alexandria database"}, "values": {"filled_shells": {"La 5d": {"electrons_per_atom": 2.1, "centre_eV": -3.09, "lower_mark_eV": -9.0, "upper_mark_eV": -0.3}, "La 4f": {"electrons_per_atom": 0.2, "centre_eV": -2.43, "lower_mark_eV": -5.8, "upper_mark_eV": -0.3}, "Pt 5d": {"electrons_per_atom": 8.9, "centre_eV": -4.22, "lower_mark_eV": -6.1, "upper_mark_eV": -2.2}, "P 3p": {"electrons_per_atom": 3.5, "centre_eV": -4.39, "lower_mark_eV": -7.6, "upper_mark_eV": -1.5}}, "states_at_the_fermi_level_per_eV_per_atom": 0.41, "mean_states_per_eV_per_atom_in_ranges_from_the_fermi_level": {"−1.5 to 0 eV": 0.37, "−0.3 to 0 eV": 0.41, "0 to 0.3 eV": 0.38, "0 to 1.5 eV": 0.57}, "shares_at_the_fermi_level_percent": {"La 5d": 56, "P 3p": 14, "Pt 5d": 8, "La 4f": 7, "the rest": 14}, "states_at_the_fermi_level_per_eV_per_atom_of_its_element": {"La 5d": 0.7, "La 4f": 0.085, "Pt 5d": 0.15, "P 3p": 0.13}}, "ground_state": {"method": "r²SCAN", "program": "our DFT code", "energy_above_hull_meV_per_atom": 127, "magnetic_order": "none"}, "notes_on_the_results": {"notes": ["Within 1.5 eV of the Fermi level the density of states, per eV and atom and averaged over about 0.1 eV, is highest (1.06) at +1.40 eV. Within 1.5 eV of the Fermi level it is lowest (0.13) at −0.70 eV."]}, "run_times": {"this_property": ["Our DFT code, r²SCAN single point with density of states (9 atoms, 405 k-points, 2,312-point k-mesh for the density of states): 78 s on 16 vCPUs (Intel Xeon)."]}}